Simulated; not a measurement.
{"material": "Sn on diamond(110)", "family": "contacts to diamond", "design": {"semiconductor": "diamond", "face": "(110)", "contact": "Sn", "termination": null}, "name": "Sn on diamond(110)", "semiconductor": "diamond", "semiconductor_face": "(110)", "contact": "Sn", "contact_structure": "white tin", "contact_space_group": "I4_1/amd", "spin": "none, so any magnetic order is left out", "terminating_element": null, "segregated_element": null, "method": "Periodic cells of alternating semiconductor and contact, each with two interfaces and its own orientation of the contact, which takes the strain. The learned potential PET-MAD chose each cell's endings and arrangement. Our DFT code then relaxed all but the semiconductor's middle in r²SCAN (PAW, 480 eV). A barrier joins r²SCAN's Fermi level to the bulk's HSE06 band edges through the electrostatic potential in that middle, with spin–orbit coupling in the valence edge. It and the interface energy are means of the cell's two interfaces. The interface energy is against the bulk semiconductor and the strained contact, whose strain energy is the learned potential's, at the chemical potentials given, which are in the middle of any range that is left free, and against the pure element for any added atoms. That with no reservoir has each cell at the potentials that favour it least, of those that the two crystals allow. A relaxation has settled once its forces are under 0.12 eV/Å and the next step promises under 0.03 eV, or once they are under 0.35 eV/Å and two steps have gained under 0.03 eV.", "check_against_measurements": {"summary": "This method failed its comparison with measurements on such contacts. Against published hole barriers of 38 contacts on bare or terminated diamond, it was 0.62 eV off (root mean square), and 0.31 eV too high on average. The difference between two contacts or terminations was 0.66 eV off, which ties with the 0.67 eV of predicting none. Compounds and interface energies are unchecked. That comparison came before terminated faces were made to keep their order, and a rerun of most of those cases was no better. The calculated gap is 5.30 eV, against a measured 5.47 (as quoted by Baumann and Nemanich, Journal of Applied Physics 83, 2072, 1998). So these values are this method's, and aren't known to be a real contact's.", "properties": {}}, "notes": ["every interface is clean and at 0 K; the search lets the outer 3 to 4 Å of each crystal mix, which for a reactive metal can take up most or all of the contact, as that may be only 11 Å thick", "the search is short and can miss the lowest arrangement, and the barriers have no image lowering or band bending", "the k-mesh is shifted to leave out the zone's centre, so states at a band's very edge aren't sampled; a negative barrier means that the Fermi level lies in the band, and its size is rough", "VASP supplied the band edges' small steps from the k-mesh to the true extrema, and the spin–orbit shift"], "electron_barrier_eV": 4.14, "hole_barrier_eV": 1.16, "hse06_band_gap_eV": 5.3, "interface_energy_J_per_m2": 3.8, "interface_energy_with_no_reservoir_J_per_m2": 3.8, "values_are": "means over the cells", "cells_without_a_result": 0, "barrier_standard_error_eV": 0.07, "barrier_standard_error_is": "from the 0.14 eV by which such a contact's cells usually scatter", "chemical_potentials_against_the_elements_eV": {"C": 0.0, "Sn": 0.0}, "cells": [{"contact_face": "(110)", "contact_strains_percent": [3.7, -2.1], "area_angstrom2": 53.8, "formula": "C144Sn32", "electron_barrier_eV": 4.15, "hole_barrier_eV": 1.15, "interface_energy_J_per_m2": 3.81, "k_mesh": [6, 2, 1], "largest_force_eV_per_angstrom": 0.176, "relaxation_settled": true, "thickest_mixed_layer_angstrom": 0.0, "contact_atoms": 32, "contact_atoms_over_3.6_angstrom_from_the_semiconductors": 24, "structure_from_the_learned_potential": {"lattice_angstrom": [[2.518, 3.561, 0.0], [-10.071, 7.121, 0.0], [1.438, 1.514, 31.941]], "species": ["Sn", "Sn", "Sn", "Sn", "Sn", "Sn", "Sn", "Sn", "C", "C", "C", "C", "C", "C", "C", "C", "C", "C", "C", "C", "C", "C", "C", "C", "C", "C", "C", "C", "C", "C", "C", "C", "C", "C", "C", "C", "C", "C", "C", "C", "C", "C", "C", "C", "C", "C", "C", "C", "C", "C", "C", "C", "C", "C", "C", "C", "C", "C", "C", "C", "C", "C", "C", "C", "C", "C", "C", "C", "C", "C", "C", "C", "C", "C", "C", "C", "C", "C", "C", "C", "C", "C", "C", "C", "C", "C", "C", "C", "C", "C", "C", "C", "C", "C", "C", "C", "C", "C", "C", "C", "C", "C", "C", "C", "C", "C", "C", "C", "C", "C", "C", "C", "C", "C", "C", "C", "C", "C", "C", "C", "C", "C", "C", "C", "C", "C", "C", "C", "C", "C", "C", "C", "C", "C", "C", "C", "C", "C", "C", "C", "C", "C", "C", "C", "C", "C", "C", "C", "C", "C", "C", "C", "Sn", "Sn", "Sn", "Sn", "Sn", "Sn", "Sn", "Sn", "Sn", "Sn", "Sn", "Sn", "Sn", "Sn", "Sn", "Sn", "Sn", "Sn", "Sn", "Sn", "Sn", "Sn", "Sn", "Sn"], "cartesian_positions_angstrom": [[-3.06, 7.709, -10.94], [-2.295, 2.839, -10.84], [-6.29, 8.764, -10.921], [0.734, 2.212, -10.806], [-8.862, 7.381, -8.514], [0.046, 4.206, -8.533], [-3.823, 3.822, -8.496], [-5.006, 7.744, -8.484], [-2.489, 6.176, -6.936], [-3.77, 5.376, -6.936], [-6.328, 5.386, -6.934], [-5.045, 6.185, -6.928], [-7.52, 9.734, -6.936], [-1.293, 1.84, -6.939], [1.262, 1.82, -6.924], [-0.009, 2.637, -6.933], [-2.546, 2.667, -6.868], [-6.267, 8.901, -6.865], [-1.239, 5.338, -6.859], [-7.574, 6.234, -6.861], [-10.068, 7.132, -5.692], [-5.022, 3.566, -5.692], [-3.782, 7.996, -5.689], [1.253, 4.446, -5.692], [-5.041, 7.11, -5.67], [-3.774, 4.465, -5.668], [-0.003, 3.555, -5.671], [-8.81, 8.019, -5.666], [-6.291, 7.992, -5.655], [-1.258, 4.425, -5.657], [-2.525, 3.581, -5.658], [-7.557, 7.147, -5.654], [-7.55, 9.796, -4.414], [-5.036, 6.226, -4.41], [-6.296, 5.337, -4.414], [-2.51, 6.235, -4.411], [-3.773, 5.351, -4.407], [0.004, 2.667, -4.409], [-1.258, 1.78, -4.412], [-1.257, 5.336, -4.404], [-6.29, 8.903, -4.402], [1.261, 1.787, -4.407], [-7.553, 6.232, -4.402], [-2.522, 2.669, -4.402], [-7.553, 7.121, -3.147], [-6.294, 8.011, -3.147], [-2.518, 7.121, -3.147], [-3.777, 4.451, -3.147], [-5.036, 7.121, -3.147], [-3.777, 8.011, -3.147], [-2.518, 3.561, -3.147], [-1.259, 4.451, -3.147], [-7.553, 10.682, -3.147], [-8.812, 8.011, -3.147], [0.0, 3.561, -3.147], [-1.259, 0.89, -3.147], [-6.294, 8.902, -1.888], [-7.553, 6.231, -1.888], [-3.777, 5.341, -1.888], [-2.518, 6.231, -1.888], [-6.294, 5.341, -1.888], [-5.036, 6.231, -1.888], [-1.259, 5.341, -1.888], [-2.518, 2.67, -1.888], [-8.812, 8.902, -1.888], [-7.553, 9.792, -1.888], [-1.259, 1.78, -1.888], [0.0, 2.67, -1.888], [-7.553, 7.121, -0.629], [-6.294, 8.011, -0.629], [-2.518, 7.121, -0.629], [-3.777, 4.451, -0.629], [-5.036, 7.121, -0.629], [-3.777, 8.011, -0.629], [-2.518, 3.561, -0.629], [-1.259, 4.451, -0.629], [-7.553, 10.682, -0.629], [-8.812, 8.011, -0.629], [0.0, 3.561, -0.629], [1.259, 4.451, -0.629], [-6.294, 8.902, 0.629], [-7.553, 6.231, 0.629], [-3.777, 5.341, 0.629], [-2.518, 6.231, 0.629], [-6.294, 5.341, 0.629], [-5.036, 6.231, 0.629], [-1.259, 5.341, 0.629], [-2.518, 2.67, 0.629], [-8.812, 8.902, 0.629], [-7.553, 9.792, 0.629], [-1.259, 1.78, 0.629], [0.0, 2.67, 0.629], [-7.553, 7.121, 1.888], [-6.294, 8.011, 1.888], [-2.518, 7.121, 1.888], [-3.777, 4.451, 1.888], [-5.036, 7.121, 1.888], [-3.777, 8.011, 1.888], [-2.518, 3.561, 1.888], [-1.259, 4.451, 1.888], [-7.553, 10.682, 1.888], [-8.812, 8.011, 1.888], [0.0, 3.561, 1.888], [1.259, 4.451, 1.888], [-6.294, 8.902, 3.147], [-7.553, 6.231, 3.147], [-3.777, 5.341, 3.147], [-2.518, 6.231, 3.147], [-6.294, 5.341, 3.147], [-5.036, 6.231, 3.147], [-1.259, 5.341, 3.147], [-2.518, 2.67, 3.147], [-8.812, 8.902, 3.147], [-7.553, 9.792, 3.147], [-1.259, 1.78, 3.147], [0.0, 2.67, 3.147], [0.009, -0.0, 4.4], [-3.77, 4.455, 4.403], [-5.023, 3.564, 4.4], [0.006, 3.571, 4.408], [-8.808, 8.01, 4.399], [-5.028, 7.13, 4.406], [-6.286, 8.009, 4.41], [-1.254, 4.449, 4.409], [-7.546, 7.12, 4.416], [-3.765, 8.015, 4.411], [1.271, 4.453, 4.416], [-2.513, 3.561, 4.409], [1.263, 1.803, 5.653], [-3.771, 5.367, 5.655], [-7.539, 9.771, 5.654], [-2.507, 6.214, 5.652], [0.009, 2.684, 5.666], [-5.023, 6.241, 5.666], [-1.256, 5.335, 5.667], [-6.287, 8.895, 5.672], [-7.547, 6.225, 5.695], [-2.516, 2.664, 5.69], [-6.28, 5.349, 5.691], [-1.242, 1.79, 5.691], [-8.827, 8.014, 6.866], [-3.788, 4.459, 6.859], [-10.037, 7.12, 6.861], [-5.0, 3.57, 6.856], [-5.018, 7.157, 6.929], [-2.541, 3.616, 6.935], [-7.578, 7.177, 6.942], [-6.291, 7.969, 6.926], [0.016, 3.612, 6.922], [-3.736, 7.959, 6.939], [-1.26, 4.417, 6.929], [1.303, 4.402, 6.931], [-1.211, 5.974, 8.489], [-0.018, 2.053, 8.48], [-5.072, 5.592, 8.53], [-6.237, 9.531, 8.517], [-5.79, 7.567, 10.799], [-8.837, 8.111, 10.922], [-1.997, 1.953, 10.931], [-2.77, 6.953, 10.813], [-4.215, 5.145, 12.908], [-1.278, 4.077, 12.865], [-7.403, 5.895, 12.957], [1.88, 3.207, 12.861], [-3.489, 2.826, 14.905], [-0.352, 1.868, 14.894], [-4.031, 7.317, 14.973], [-7.236, 8.165, 14.932], [-5.754, 5.812, 17.052], [-2.644, 4.833, 17.013], [-8.936, 6.64, 17.026], [0.436, 3.936, 16.952], [-2.335, 7.099, 19.075], [-1.875, 2.546, 19.014], [-5.454, 8.03, 19.098], [1.294, 1.81, 18.984]]}, "structure_relaxed_in_r2scan": {"lattice_angstrom": [[2.518, 3.561, 0.0], [-10.071, 7.121, 0.0], [1.319, 1.438, 31.85]], "species": ["Sn", "Sn", "Sn", "Sn", "Sn", "Sn", "Sn", "Sn", "C", "C", "C", "C", "C", "C", "C", "C", "C", "C", "C", "C", "C", "C", "C", "C", "C", "C", "C", "C", "C", "C", "C", "C", "C", "C", "C", "C", "C", "C", "C", "C", "C", "C", "C", "C", "C", "C", "C", "C", "C", "C", "C", "C", "C", "C", "C", "C", "C", "C", "C", "C", "C", "C", "C", "C", "C", "C", "C", "C", "C", "C", "C", "C", "C", "C", "C", "C", "C", "C", "C", "C", "C", "C", "C", "C", "C", "C", "C", "C", "C", "C", "C", "C", "C", "C", "C", "C", "C", "C", "C", "C", "C", "C", "C", "C", "C", "C", "C", "C", "C", "C", "C", "C", "C", "C", "C", "C", "C", "C", "C", "C", "C", "C", "C", "C", "C", "C", "C", "C", "C", "C", "C", "C", "C", "C", "C", "C", "C", "C", "C", "C", "C", "C", "C", "C", "C", "C", "C", "C", "C", "C", "C", "C", "Sn", "Sn", "Sn", "Sn", "Sn", "Sn", "Sn", "Sn", "Sn", "Sn", "Sn", "Sn", "Sn", "Sn", "Sn", "Sn", "Sn", "Sn", "Sn", "Sn", "Sn", "Sn", "Sn", "Sn"], "cartesian_positions_angstrom": [[-3.017, 7.779, -10.901], [-2.176, 2.854, -10.783], [-6.286, 8.786, -10.885], [0.79, 2.223, -10.855], [-8.879, 7.382, -8.51], [0.08, 4.204, -8.531], [-3.838, 3.816, -8.482], [-5.006, 7.742, -8.469], [-2.482, 6.167, -6.933], [-3.767, 5.378, -6.928], [-6.33, 5.391, -6.933], [-5.045, 6.178, -6.922], [-7.525, 9.726, -6.925], [-1.283, 1.847, -6.924], [1.264, 1.819, -6.918], [-0.002, 2.632, -6.919], [-2.535, 2.65, -6.846], [-6.275, 8.914, -6.846], [-1.231, 5.345, -6.845], [-7.579, 6.22, -6.846], [-10.066, 7.132, -5.691], [-5.029, 3.567, -5.691], [-3.784, 7.997, -5.689], [1.255, 4.441, -5.69], [-5.04, 7.107, -5.665], [-3.774, 4.459, -5.666], [0.002, 3.554, -5.67], [-8.81, 8.017, -5.665], [-6.291, 7.985, -5.649], [-1.254, 4.42, -5.655], [-2.521, 3.584, -5.653], [-7.556, 7.147, -5.654], [-7.554, 9.792, -4.413], [-5.035, 6.222, -4.403], [-6.296, 5.338, -4.414], [-2.515, 6.232, -4.413], [-3.776, 5.348, -4.405], [0.005, 2.667, -4.405], [-1.257, 1.783, -4.414], [-1.255, 5.343, -4.402], [-6.293, 8.905, -4.401], [1.257, 1.784, -4.405], [-7.555, 6.228, -4.4], [-2.519, 2.669, -4.401], [-7.553, 7.121, -3.147], [-6.294, 8.011, -3.147], [-2.518, 7.121, -3.147], [-3.777, 4.451, -3.147], [-5.036, 7.121, -3.147], [-3.777, 8.011, -3.147], [-2.518, 3.561, -3.147], [-1.259, 4.451, -3.147], [-7.553, 10.682, -3.147], [-8.812, 8.011, -3.147], [0.0, 3.561, -3.147], [-1.259, 0.89, -3.147], [-6.294, 8.902, -1.888], [-7.553, 6.231, -1.888], [-3.777, 5.341, -1.888], [-2.518, 6.231, -1.888], [-6.294, 5.341, -1.888], [-5.036, 6.231, -1.888], [-1.259, 5.341, -1.888], [-2.518, 2.67, -1.888], [-8.812, 8.902, -1.888], [-7.553, 9.792, -1.888], [-1.259, 1.78, -1.888], [0.0, 2.67, -1.888], [-7.553, 7.121, -0.629], [-6.294, 8.011, -0.629], [-2.518, 7.121, -0.629], [-3.777, 4.451, -0.629], [-5.036, 7.121, -0.629], [-3.777, 8.011, -0.629], [-2.518, 3.561, -0.629], [-1.259, 4.451, -0.629], [-7.553, 10.682, -0.629], [-8.812, 8.011, -0.629], [0.0, 3.561, -0.629], [1.259, 4.451, -0.629], [-6.294, 8.902, 0.629], [-7.553, 6.231, 0.629], [-3.777, 5.341, 0.629], [-2.518, 6.231, 0.629], [-6.294, 5.341, 0.629], [-5.036, 6.231, 0.629], [-1.259, 5.341, 0.629], [-2.518, 2.67, 0.629], [-8.812, 8.902, 0.629], [-7.553, 9.792, 0.629], [-1.259, 1.78, 0.629], [0.0, 2.67, 0.629], [-7.553, 7.121, 1.888], [-6.294, 8.011, 1.888], [-2.518, 7.121, 1.888], [-3.777, 4.451, 1.888], [-5.036, 7.121, 1.888], [-3.777, 8.011, 1.888], [-2.518, 3.561, 1.888], [-1.259, 4.451, 1.888], [-7.553, 10.682, 1.888], [-8.812, 8.011, 1.888], [0.0, 3.561, 1.888], [1.259, 4.451, 1.888], [-6.294, 8.902, 3.147], [-7.553, 6.231, 3.147], [-3.777, 5.341, 3.147], [-2.518, 6.231, 3.147], [-6.294, 5.341, 3.147], [-5.036, 6.231, 3.147], [-1.259, 5.341, 3.147], [-2.518, 2.67, 3.147], [-8.812, 8.902, 3.147], [-7.553, 9.792, 3.147], [-1.259, 1.78, 3.147], [0.0, 2.67, 3.147], [0.004, 0.004, 4.402], [-3.777, 4.45, 4.401], [-5.032, 3.565, 4.4], [0.001, 3.571, 4.401], [-8.812, 8.011, 4.404], [-5.039, 7.128, 4.403], [-6.292, 8.008, 4.406], [-1.256, 4.447, 4.406], [-7.552, 7.122, 4.411], [-3.777, 8.011, 4.415], [1.262, 4.456, 4.413], [-2.517, 3.562, 4.412], [1.256, 1.807, 5.653], [-3.782, 5.369, 5.657], [-7.55, 9.764, 5.652], [-2.515, 6.207, 5.651], [0.007, 2.687, 5.664], [-5.036, 6.239, 5.666], [-1.26, 5.334, 5.668], [-6.294, 8.898, 5.665], [-7.555, 6.221, 5.689], [-2.523, 2.665, 5.687], [-6.287, 5.352, 5.691], [-1.251, 1.795, 5.691], [-8.83, 7.995, 6.845], [-3.8, 4.443, 6.847], [-10.043, 7.126, 6.846], [-5.015, 3.58, 6.844], [-5.03, 7.16, 6.916], [-2.549, 3.621, 6.933], [-7.579, 7.184, 6.926], [-6.298, 7.972, 6.916], [0.013, 3.611, 6.924], [-3.749, 7.944, 6.923], [-1.266, 4.411, 6.927], [1.298, 4.397, 6.933], [-1.191, 5.973, 8.483], [-0.018, 2.046, 8.469], [-5.11, 5.588, 8.526], [-6.221, 9.529, 8.511], [-5.8, 7.573, 10.853], [-8.799, 8.122, 10.881], [-1.988, 1.972, 10.896], [-2.838, 6.952, 10.781], [-4.202, 5.067, 12.908], [-1.248, 4.133, 12.764], [-7.355, 5.899, 12.953], [1.94, 3.251, 12.787], [-3.529, 2.799, 14.942], [-0.414, 1.949, 14.794], [-4.14, 7.28, 14.961], [-7.332, 8.196, 14.867], [-5.762, 5.702, 17.058], [-2.657, 4.842, 16.902], [-8.917, 6.567, 16.998], [0.478, 3.936, 16.884], [-2.419, 7.05, 19.086], [-1.963, 2.586, 18.938], [-5.592, 7.952, 19.082], [1.18, 1.76, 18.893]]}}, {"contact_face": "(211)", "contact_strains_percent": [4.0, -4.9], "area_angstrom2": 53.8, "formula": "C144Sn28", "electron_barrier_eV": 4.15, "hole_barrier_eV": 1.14, "interface_energy_J_per_m2": 3.77, "k_mesh": [6, 2, 1], "largest_force_eV_per_angstrom": 0.333, "relaxation_settled": true, "thickest_mixed_layer_angstrom": 0.0, "contact_atoms": 28, "contact_atoms_over_3.6_angstrom_from_the_semiconductors": 20, "structure_from_the_learned_potential": {"lattice_angstrom": [[-2.518, 3.561, 0.0], [-10.071, -7.121, 0.0], [-5.776, -2.307, 30.262]], "species": ["Sn", "Sn", "Sn", "Sn", "Sn", "Sn", "Sn", "Sn", "C", "C", "C", "C", "C", "C", "C", "C", "C", "C", "C", "C", "C", "C", "C", "C", "C", "C", "C", "C", "C", "C", "C", "C", "C", "C", "C", "C", "C", "C", "C", "C", "C", "C", "C", "C", "C", "C", "C", "C", "C", "C", "C", "C", "C", "C", "C", "C", "C", "C", "C", "C", "C", "C", "C", "C", "C", "C", "C", "C", "C", "C", "C", "C", "C", "C", "C", "C", "C", "C", "C", "C", "C", "C", "C", "C", "C", "C", "C", "C", "C", "C", "C", "C", "C", "C", "C", "C", "C", "C", "C", "C", "C", "C", "C", "C", "C", "C", "C", "C", "C", "C", "C", "C", "C", "C", "C", "C", "C", "C", "C", "C", "C", "C", "C", "C", "C", "C", "C", "C", "C", "C", "C", "C", "C", "C", "C", "C", "C", "C", "C", "C", "C", "C", "C", "C", "C", "C", "C", "C", "C", "C", "C", "C", "Sn", "Sn", "Sn", "Sn", "Sn", "Sn", "Sn", "Sn", "Sn", "Sn", "Sn", "Sn", "Sn", "Sn", "Sn", "Sn", "Sn", "Sn", "Sn", "Sn"], "cartesian_positions_angstrom": [[-10.104, -6.126, -11.342], [-8.444, -3.611, -11.3], [-6.467, -0.872, -10.902], [-2.288, -1.676, -10.84], [-3.788, 0.233, -8.523], [-5.02, -2.914, -8.524], [-10.088, -6.486, -8.476], [-8.8, -3.299, -8.465], [-2.545, -0.954, -6.932], [-3.782, 1.806, -6.933], [-2.512, 2.623, -6.929], [-7.536, -0.92, -6.926], [-11.298, -5.297, -6.933], [-7.587, -4.504, -6.932], [-6.262, -1.729, -6.932], [-8.812, -1.731, -6.924], [-3.799, -1.784, -6.862], [-5.014, -0.888, -6.865], [-8.837, -5.354, -6.86], [-10.05, -4.447, -6.862], [-2.524, -0.002, -5.694], [-1.257, 0.878, -5.69], [-7.564, -3.555, -5.694], [-6.296, -2.677, -5.687], [-3.775, 0.894, -5.664], [-2.518, 3.549, -5.663], [-7.555, -0.002, -5.665], [-8.812, -2.656, -5.656], [-6.297, 0.868, -5.652], [-11.332, -2.701, -5.65], [-5.029, 0.02, -5.653], [-10.061, -3.542, -5.65], [-1.256, 1.776, -4.414], [-2.516, -0.89, -4.41], [-3.772, 1.784, -4.406], [-7.557, -4.445, -4.412], [-6.295, -1.779, -4.409], [-2.516, 2.664, -4.406], [-3.778, -1.779, -4.4], [-8.814, -1.771, -4.403], [-8.812, -5.346, -4.404], [-7.557, -0.89, -4.406], [-10.065, -4.453, -4.398], [-5.034, -0.888, -4.4], [-2.518, 0.0, -3.147], [-3.777, -2.67, -3.147], [0.0, 0.0, -3.147], [-3.777, 0.89, -3.147], [-10.071, -3.561, -3.147], [-1.259, 0.89, -3.147], [-7.553, -3.561, -3.147], [-8.812, -6.231, -3.147], [-5.036, -3.561, -3.147], [-8.812, -2.67, -3.147], [-5.036, 0.0, -3.147], [-6.294, -2.67, -3.147], [-1.259, 1.78, -1.888], [-2.518, -0.89, -1.888], [-8.812, -5.341, -1.888], [-2.518, 2.67, -1.888], [-8.812, -1.78, -1.888], [-10.071, -4.451, -1.888], [-6.294, -1.78, -1.888], [-7.553, -4.451, -1.888], [-3.777, -1.78, -1.888], [-7.553, -0.89, -1.888], [-3.777, 1.78, -1.888], [-5.036, -0.89, -1.888], [-10.071, -3.561, -0.629], [-1.259, 0.89, -0.629], [-7.553, -3.561, -0.629], [-8.812, -6.231, -0.629], [-5.036, -3.561, -0.629], [-8.812, -2.67, -0.629], [-5.036, 0.0, -0.629], [-6.294, -2.67, -0.629], [-2.518, 0.0, -0.629], [-3.777, -2.67, -0.629], [0.0, 0.0, -0.629], [-3.777, 0.89, -0.629], [-8.812, -1.78, 0.629], [-10.071, -4.451, 0.629], [-6.294, -1.78, 0.629], [-7.553, -4.451, 0.629], [-3.777, -1.78, 0.629], [-7.553, -0.89, 0.629], [-3.777, 1.78, 0.629], [-5.036, -0.89, 0.629], [-11.33, -5.341, 0.629], [-2.518, -0.89, 0.629], [-8.812, -5.341, 0.629], [-2.518, 2.67, 0.629], [-5.036, -3.561, 1.888], [-8.812, -2.67, 1.888], [-5.036, 0.0, 1.888], [-6.294, -2.67, 1.888], [-2.518, 0.0, 1.888], [-3.777, -2.67, 1.888], [0.0, 0.0, 1.888], [-3.777, 0.89, 1.888], [-10.071, -3.561, 1.888], [-1.259, 0.89, 1.888], [-7.553, -3.561, 1.888], [-11.33, -2.67, 1.888], [-3.777, -1.78, 3.147], [-7.553, -0.89, 3.147], [-3.777, 1.78, 3.147], [-5.036, -0.89, 3.147], [-1.259, 1.78, 3.147], [-2.518, -0.89, 3.147], [-8.812, -5.341, 3.147], [-2.518, 2.67, 3.147], [-8.812, -1.78, 3.147], [-10.071, -4.451, 3.147], [-6.294, -1.78, 3.147], [-7.553, -4.451, 3.147], [-10.068, -3.568, 4.408], [-2.515, 0.001, 4.412], [-11.321, -2.672, 4.404], [-5.034, 0.001, 4.398], [-3.774, 0.896, 4.412], [-6.287, 0.895, 4.401], [-7.555, -3.562, 4.411], [-1.258, 0.884, 4.404], [-8.812, -2.666, 4.414], [-6.299, -2.678, 4.405], [-10.065, -7.125, 4.415], [-7.55, 0.001, 4.411], [-10.073, -4.475, 5.664], [-3.774, -1.752, 5.652], [-5.044, -0.908, 5.652], [-8.805, -5.322, 5.656], [-2.514, -0.881, 5.671], [-7.55, -4.448, 5.67], [-6.296, -1.793, 5.66], [-11.322, -5.357, 5.671], [-3.775, 1.788, 5.692], [-7.544, -0.89, 5.693], [-8.808, -1.776, 5.7], [-2.502, 2.661, 5.697], [-10.084, -3.57, 6.874], [-5.052, 0.001, 6.857], [-11.302, -2.676, 6.867], [-3.751, -2.656, 6.86], [-2.524, 0.048, 6.937], [-10.031, -7.077, 6.94], [-8.837, -2.725, 6.943], [-7.556, -3.53, 6.937], [-6.284, -2.71, 6.931], [-1.24, 0.847, 6.938], [-3.806, 0.854, 6.942], [-4.997, -3.508, 6.937], [-2.513, -1.531, 8.484], [-6.283, -1.133, 8.474], [-7.568, -5.099, 8.521], [-11.273, -4.702, 8.544], [-10.164, -6.528, 10.832], [-8.243, -3.711, 11.07], [-4.499, 1.861, 11.302], [-6.682, -1.203, 11.316], [-10.751, -4.059, 12.874], [-4.487, -2.26, 12.87], [-2.709, 0.509, 13.212], [-9.261, -1.34, 13.313], [-3.179, 2.901, 15.18], [-7.151, -2.468, 15.154], [-5.338, 0.007, 15.059], [-9.155, -5.196, 15.212], [-3.272, -1.171, 16.896], [-9.846, -2.88, 17.256], [-5.619, -3.864, 17.436], [-1.577, 1.477, 17.35]]}, "structure_relaxed_in_r2scan": {"lattice_angstrom": [[-2.518, 3.561, 0.0], [-10.071, -7.121, 0.0], [-5.786, -2.326, 30.255]], "species": ["Sn", "Sn", "Sn", "Sn", "Sn", "Sn", "Sn", "Sn", "C", "C", "C", "C", "C", "C", "C", "C", "C", "C", "C", "C", "C", "C", "C", "C", "C", "C", "C", "C", "C", "C", "C", "C", "C", "C", "C", "C", "C", "C", "C", "C", "C", "C", "C", "C", "C", "C", "C", "C", "C", "C", "C", "C", "C", "C", "C", "C", "C", "C", "C", "C", "C", "C", "C", "C", "C", "C", "C", "C", "C", "C", "C", "C", "C", "C", "C", "C", "C", "C", "C", "C", "C", "C", "C", "C", "C", "C", "C", "C", "C", "C", "C", "C", "C", "C", "C", "C", "C", "C", "C", "C", "C", "C", "C", "C", "C", "C", "C", "C", "C", "C", "C", "C", "C", "C", "C", "C", "C", "C", "C", "C", "C", "C", "C", "C", "C", "C", "C", "C", "C", "C", "C", "C", "C", "C", "C", "C", "C", "C", "C", "C", "C", "C", "C", "C", "C", "C", "C", "C", "C", "C", "C", "C", "Sn", "Sn", "Sn", "Sn", "Sn", "Sn", "Sn", "Sn", "Sn", "Sn", "Sn", "Sn", "Sn", "Sn", "Sn", "Sn", "Sn", "Sn", "Sn", "Sn"], "cartesian_positions_angstrom": [[-10.116, -6.107, -11.312], [-8.53, -3.649, -11.307], [-6.487, -0.868, -10.929], [-2.342, -1.842, -10.889], [-3.731, 0.231, -8.516], [-5.064, -2.908, -8.513], [-10.119, -6.486, -8.457], [-8.773, -3.299, -8.454], [-2.545, -0.963, -6.923], [-3.785, 1.815, -6.926], [-2.515, 2.621, -6.926], [-7.545, -0.928, -6.924], [-11.297, -5.283, -6.932], [-7.589, -4.507, -6.924], [-6.265, -1.712, -6.925], [-8.82, -1.728, -6.923], [-3.802, -1.775, -6.86], [-5.013, -0.892, -6.865], [-8.838, -5.344, -6.862], [-10.048, -4.45, -6.857], [-2.521, 0.008, -5.696], [-1.254, 0.881, -5.69], [-7.56, -3.547, -5.689], [-6.291, -2.68, -5.698], [-3.777, 0.893, -5.675], [-2.518, 3.548, -5.662], [-7.552, -0.005, -5.671], [-8.81, -2.656, -5.665], [-6.299, 0.868, -5.654], [-11.335, -2.698, -5.651], [-5.032, 0.026, -5.66], [-10.063, -3.531, -5.651], [-1.258, 1.778, -4.412], [-2.518, -0.892, -4.416], [-3.776, 1.78, -4.411], [-7.553, -4.45, -4.414], [-6.296, -1.783, -4.417], [-2.521, 2.661, -4.402], [-3.781, -1.778, -4.4], [-8.811, -1.774, -4.406], [-8.813, -5.341, -4.401], [-7.555, -0.894, -4.406], [-10.068, -4.454, -4.401], [-5.038, -0.89, -4.407], [-2.518, 0.0, -3.147], [-3.777, -2.67, -3.147], [0.0, 0.0, -3.147], [-3.777, 0.89, -3.147], [-10.071, -3.561, -3.147], [-1.259, 0.89, -3.147], [-7.553, -3.561, -3.147], [-8.812, -6.231, -3.147], [-5.036, -3.561, -3.147], [-8.812, -2.67, -3.147], [-5.036, 0.0, -3.147], [-6.294, -2.67, -3.147], [-1.259, 1.78, -1.888], [-2.518, -0.89, -1.888], [-8.812, -5.341, -1.888], [-2.518, 2.67, -1.888], [-8.812, -1.78, -1.888], [-10.071, -4.451, -1.888], [-6.294, -1.78, -1.888], [-7.553, -4.451, -1.888], [-3.777, -1.78, -1.888], [-7.553, -0.89, -1.888], [-3.777, 1.78, -1.888], [-5.036, -0.89, -1.888], [-10.071, -3.561, -0.629], [-1.259, 0.89, -0.629], [-7.553, -3.561, -0.629], [-8.812, -6.231, -0.629], [-5.036, -3.561, -0.629], [-8.812, -2.67, -0.629], [-5.036, 0.0, -0.629], [-6.294, -2.67, -0.629], [-2.518, 0.0, -0.629], [-3.777, -2.67, -0.629], [0.0, 0.0, -0.629], [-3.777, 0.89, -0.629], [-8.812, -1.78, 0.629], [-10.071, -4.451, 0.629], [-6.294, -1.78, 0.629], [-7.553, -4.451, 0.629], [-3.777, -1.78, 0.629], [-7.553, -0.89, 0.629], [-3.777, 1.78, 0.629], [-5.036, -0.89, 0.629], [-11.33, -5.341, 0.629], [-2.518, -0.89, 0.629], [-8.812, -5.341, 0.629], [-2.518, 2.67, 0.629], [-5.036, -3.561, 1.888], [-8.812, -2.67, 1.888], [-5.036, 0.0, 1.888], [-6.294, -2.67, 1.888], [-2.518, 0.0, 1.888], [-3.777, -2.67, 1.888], [0.0, 0.0, 1.888], [-3.777, 0.89, 1.888], [-10.071, -3.561, 1.888], [-1.259, 0.89, 1.888], [-7.553, -3.561, 1.888], [-11.33, -2.67, 1.888], [-3.777, -1.78, 3.147], [-7.553, -0.89, 3.147], [-3.777, 1.78, 3.147], [-5.036, -0.89, 3.147], [-1.259, 1.78, 3.147], [-2.518, -0.89, 3.147], [-8.812, -5.341, 3.147], [-2.518, 2.67, 3.147], [-8.812, -1.78, 3.147], [-10.071, -4.451, 3.147], [-6.294, -1.78, 3.147], [-7.553, -4.451, 3.147], [-10.072, -3.557, 4.4], [-2.513, 0.001, 4.407], [-11.33, -2.675, 4.402], [-5.036, -0.0, 4.398], [-3.772, 0.891, 4.418], [-6.296, 0.886, 4.401], [-7.554, -3.561, 4.408], [-1.26, 0.884, 4.408], [-8.812, -2.671, 4.418], [-6.298, -2.681, 4.403], [-10.07, -7.124, 4.416], [-7.556, -0.008, 4.415], [-10.076, -4.472, 5.651], [-3.768, -1.75, 5.655], [-5.042, -0.917, 5.646], [-8.809, -5.316, 5.656], [-2.513, -0.874, 5.67], [-7.553, -4.443, 5.672], [-6.295, -1.796, 5.663], [-11.33, -5.346, 5.672], [-3.78, 1.79, 5.699], [-7.547, -0.903, 5.693], [-8.816, -1.773, 5.7], [-2.512, 2.661, 5.697], [-10.095, -3.561, 6.865], [-5.055, -0.003, 6.854], [-11.307, -2.679, 6.861], [-3.756, -2.677, 6.852], [-2.52, 0.052, 6.929], [-10.04, -7.054, 6.922], [-8.841, -2.74, 6.928], [-7.56, -3.526, 6.935], [-6.285, -2.721, 6.927], [-1.245, 0.851, 6.927], [-3.809, 0.833, 6.94], [-5.001, -3.511, 6.936], [-2.494, -1.539, 8.459], [-6.299, -1.131, 8.448], [-7.523, -5.089, 8.503], [-11.32, -4.695, 8.521], [-10.081, -6.48, 10.786], [-8.189, -3.741, 11.102], [-4.433, 2.005, 11.282], [-6.67, -1.259, 11.26], [-10.696, -4.053, 12.828], [-4.421, -2.293, 12.73], [-2.812, 0.527, 13.286], [-9.203, -1.313, 13.378], [-3.282, 2.89, 15.202], [-7.152, -2.513, 15.232], [-5.379, -0.071, 14.973], [-9.169, -5.325, 15.116], [-3.335, -1.293, 16.8], [-9.832, -3.015, 17.113], [-5.706, -3.913, 17.558], [-1.703, 1.456, 17.382]]}}, {"contact_face": "(110)", "contact_strains_percent": [3.7, -2.1], "area_angstrom2": 53.8, "formula": "C180Sn32", "electron_barrier_eV": 4.09, "hole_barrier_eV": 1.2, "interface_energy_J_per_m2": 3.82, "k_mesh": [6, 2, 1], "largest_force_eV_per_angstrom": 0.234, "relaxation_settled": true, "thickest_mixed_layer_angstrom": 0.0, "contact_atoms": 32, "contact_atoms_over_3.6_angstrom_from_the_semiconductors": 24, "structure_from_the_learned_potential": {"lattice_angstrom": [[2.518, 3.561, 0.0], [-10.071, 7.121, 0.0], [2.435, -2.647, 35.756]], "species": ["Sn", "Sn", "Sn", "Sn", "Sn", "Sn", "Sn", "Sn", "C", "C", "C", "C", "C", "C", "C", "C", "C", "C", "C", "C", "C", "C", "C", "C", "C", "C", "C", "C", "C", "C", "C", "C", "C", "C", "C", "C", "C", "C", "C", "C", "C", "C", "C", "C", "C", "C", "C", "C", "C", "C", "C", "C", "C", "C", "C", "C", "C", "C", "C", "C", "C", "C", "C", "C", "C", "C", "C", "C", "C", "C", "C", "C", "C", "C", "C", "C", "C", "C", "C", "C", "C", "C", "C", "C", "C", "C", "C", "C", "C", "C", "C", "C", "C", "C", "C", "C", "C", "C", "C", "C", "C", "C", "C", "C", "C", "C", "C", "C", "C", "C", "C", "C", "C", "C", "C", "C", "C", "C", "C", "C", "C", "C", "C", "C", "C", "C", "C", "C", "C", "C", "C", "C", "C", "C", "C", "C", "C", "C", "C", "C", "C", "C", "C", "C", "C", "C", "C", "C", "C", "C", "C", "C", "C", "C", "C", "C", "C", "C", "C", "C", "C", "C", "C", "C", "C", "C", "C", "C", "C", "C", "C", "C", "C", "C", "C", "C", "C", "C", "C", "C", "C", "C", "C", "C", "C", "C", "C", "C", "Sn", "Sn", "Sn", "Sn", "Sn", "Sn", "Sn", "Sn", "Sn", "Sn", "Sn", "Sn", "Sn", "Sn", "Sn", "Sn", "Sn", "Sn", "Sn", "Sn", "Sn", "Sn", "Sn", "Sn"], "cartesian_positions_angstrom": [[-4.445, 3.936, -12.248], [0.308, 4.671, -12.024], [-6.588, 6.604, -12.16], [-8.133, 9.235, -12.178], [-6.257, 9.524, -9.782], [-0.018, 2.027, -9.791], [-1.201, 5.97, -9.751], [-5.063, 5.592, -9.755], [-2.548, 3.607, -8.194], [0.014, 3.587, -8.198], [-7.582, 7.175, -8.194], [-6.291, 7.969, -8.193], [-3.735, 7.963, -8.202], [-1.261, 4.406, -8.178], [1.296, 4.393, -8.189], [-5.016, 7.156, -8.195], [-5.005, 3.562, -8.112], [-3.794, 4.45, -8.113], [-8.838, 8.005, -8.123], [-10.047, 7.111, -8.126], [-7.556, 6.218, -6.954], [-1.248, 1.786, -6.95], [-2.516, 2.659, -6.946], [-6.279, 5.351, -6.953], [-1.254, 5.331, -6.918], [-6.295, 8.892, -6.927], [0.006, 2.676, -6.926], [-5.024, 6.244, -6.925], [-3.772, 5.364, -6.907], [-2.506, 6.21, -6.908], [-7.548, 9.766, -6.911], [1.255, 1.799, -6.915], [-3.777, 8.02, -5.673], [-2.516, 3.556, -5.673], [-7.557, 7.116, -5.676], [-6.293, 8.004, -5.665], [0.002, 3.562, -5.666], [-10.066, 7.116, -5.656], [-1.256, 4.445, -5.657], [-1.253, 0.889, -5.671], [-5.033, 3.568, -5.657], [-5.031, 7.127, -5.665], [-8.814, 8.012, -5.658], [-3.772, 4.453, -5.653], [-6.294, 8.903, -4.405], [-6.29, 5.343, -4.41], [-2.514, 2.673, -4.409], [0.001, 2.67, -4.405], [-2.515, 6.234, -4.402], [-8.81, 8.903, -4.404], [-1.258, 1.782, -4.41], [-7.552, 9.791, -4.399], [-7.55, 6.229, -4.411], [-5.032, 6.232, -4.407], [-1.255, 5.346, -4.402], [-3.772, 5.344, -4.398], [-7.553, 7.121, -3.147], [-6.294, 8.011, -3.147], [-2.518, 7.121, -3.147], [-3.777, 4.451, -3.147], [-5.036, 7.121, -3.147], [-3.777, 8.011, -3.147], [-2.518, 3.561, -3.147], [-1.259, 4.451, -3.147], [-7.553, 10.682, -3.147], [-8.812, 8.011, -3.147], [0.0, 3.561, -3.147], [-1.259, 0.89, -3.147], [-6.294, 8.902, -1.888], [-7.553, 6.231, -1.888], [-3.777, 5.341, -1.888], [-2.518, 6.231, -1.888], [-6.294, 5.341, -1.888], [-5.036, 6.231, -1.888], [-1.259, 5.341, -1.888], [-2.518, 2.67, -1.888], [-8.812, 8.902, -1.888], [-7.553, 9.792, -1.888], [-1.259, 1.78, -1.888], [0.0, 2.67, -1.888], [-7.553, 7.121, -0.629], [-6.294, 8.011, -0.629], [-2.518, 7.121, -0.629], [-3.777, 4.451, -0.629], [-5.036, 7.121, -0.629], [-3.777, 8.011, -0.629], [-2.518, 3.561, -0.629], [-1.259, 4.451, -0.629], [-7.553, 10.682, -0.629], [-8.812, 8.011, -0.629], [0.0, 3.561, -0.629], [1.259, 4.451, -0.629], [-6.294, 8.902, 0.629], [-7.553, 6.231, 0.629], [-3.777, 5.341, 0.629], [-2.518, 6.231, 0.629], [-6.294, 5.341, 0.629], [-5.036, 6.231, 0.629], [-1.259, 5.341, 0.629], [-2.518, 2.67, 0.629], [-8.812, 8.902, 0.629], [-7.553, 9.792, 0.629], [-1.259, 1.78, 0.629], [0.0, 2.67, 0.629], [-7.553, 7.121, 1.888], [-6.294, 8.011, 1.888], [-2.518, 7.121, 1.888], [-3.777, 4.451, 1.888], [-5.036, 7.121, 1.888], [-3.777, 8.011, 1.888], [-2.518, 3.561, 1.888], [-1.259, 4.451, 1.888], [-7.553, 10.682, 1.888], [-8.812, 8.011, 1.888], [0.0, 3.561, 1.888], [1.259, 4.451, 1.888], [-6.294, 8.902, 3.147], [-7.553, 6.231, 3.147], [-3.777, 5.341, 3.147], [-2.518, 6.231, 3.147], [-6.294, 5.341, 3.147], [-5.036, 6.231, 3.147], [-1.259, 5.341, 3.147], [-2.518, 2.67, 3.147], [-8.812, 8.902, 3.147], [-7.553, 9.792, 3.147], [-1.259, 1.78, 3.147], [0.0, 2.67, 3.147], [-6.296, 8.012, 4.404], [-3.776, 8.011, 4.407], [-2.52, 3.561, 4.405], [-0.004, -0.002, 4.408], [-7.552, 7.12, 4.405], [-5.032, 3.562, 4.408], [-1.26, 4.449, 4.402], [-3.776, 4.454, 4.405], [1.254, 4.446, 4.406], [-0.004, 3.556, 4.408], [-8.814, 8.007, 4.407], [-5.036, 7.123, 4.408], [-2.519, 2.67, 5.66], [-6.293, 5.345, 5.664], [-6.295, 8.903, 5.659], [-1.263, 1.776, 5.662], [-1.261, 5.342, 5.654], [-7.555, 6.235, 5.667], [-2.52, 6.235, 5.67], [-7.554, 9.792, 5.669], [-3.781, 5.347, 5.665], [-0.003, 2.668, 5.674], [-8.812, 8.902, 5.668], [-5.037, 6.239, 5.673], [-7.555, 7.128, 6.922], [-2.524, 3.562, 6.912], [-6.297, 8.015, 6.915], [-1.269, 4.454, 6.912], [-2.518, 7.136, 6.923], [-1.26, 0.886, 6.926], [0.0, 0.007, 6.928], [-3.778, 8.011, 6.923], [-5.037, 7.128, 6.929], [-8.814, 8.019, 6.933], [-3.777, 4.464, 6.93], [-0.007, 3.56, 6.937], [-6.302, 8.923, 8.174], [-7.555, 6.213, 8.17], [-1.266, 5.364, 8.168], [-2.517, 2.651, 8.166], [-6.298, 5.342, 8.179], [-2.516, 6.247, 8.176], [-7.555, 9.798, 8.184], [-1.264, 1.772, 8.186], [-5.041, 6.236, 8.207], [-3.773, 5.359, 8.205], [-0.011, 2.663, 8.212], [-8.812, 8.912, 8.214], [-7.531, 7.116, 9.384], [-2.498, 3.566, 9.367], [-1.285, 4.451, 9.371], [-6.324, 8.013, 9.386], [-5.073, 7.184, 9.452], [-5.033, 3.609, 9.433], [-8.781, 7.955, 9.449], [1.246, 4.409, 9.445], [-0.037, 3.612, 9.457], [-3.747, 4.403, 9.442], [-3.79, 7.983, 9.444], [0.004, 0.034, 9.455], [-2.573, 5.61, 10.991], [-1.221, 2.42, 11.012], [-7.568, 9.158, 11.044], [-6.268, 5.972, 11.044], [-8.166, 5.974, 13.434], [-3.8, 7.029, 13.338], [0.368, 1.428, 13.376], [-1.699, 4.192, 13.473], [2.011, 2.614, 15.521], [-2.14, 1.68, 15.357], [-4.179, 4.439, 15.18], [-6.141, 7.047, 15.392], [-0.732, 3.282, 17.53], [-2.552, 5.887, 17.322], [-7.035, 4.95, 17.444], [1.166, 0.511, 17.557], [1.411, 4.004, 19.599], [-3.054, 2.974, 19.551], [-4.83, 5.602, 19.397], [-6.733, 8.379, 19.523], [-1.97, 4.929, 21.725], [-3.838, 7.57, 21.432], [-8.13, 6.693, 21.596], [0.256, 2.162, 21.766]]}, "structure_relaxed_in_r2scan": {"lattice_angstrom": [[2.518, 3.561, 0.0], [-10.071, 7.121, 0.0], [2.423, -2.692, 35.787]], "species": ["Sn", "Sn", "Sn", "Sn", "Sn", "Sn", "Sn", "Sn", "C", "C", "C", "C", "C", "C", "C", "C", "C", "C", "C", "C", "C", "C", "C", "C", "C", "C", "C", "C", "C", "C", "C", "C", "C", "C", "C", "C", "C", "C", "C", "C", "C", "C", "C", "C", "C", "C", "C", "C", "C", "C", "C", "C", "C", "C", "C", "C", "C", "C", "C", "C", "C", "C", "C", "C", "C", "C", "C", "C", "C", "C", "C", "C", "C", "C", "C", "C", "C", "C", "C", "C", "C", "C", "C", "C", "C", "C", "C", "C", "C", "C", "C", "C", "C", "C", "C", "C", "C", "C", "C", "C", "C", "C", "C", "C", "C", "C", "C", "C", "C", "C", "C", "C", "C", "C", "C", "C", "C", "C", "C", "C", "C", "C", "C", "C", "C", "C", "C", "C", "C", "C", "C", "C", "C", "C", "C", "C", "C", "C", "C", "C", "C", "C", "C", "C", "C", "C", "C", "C", "C", "C", "C", "C", "C", "C", "C", "C", "C", "C", "C", "C", "C", "C", "C", "C", "C", "C", "C", "C", "C", "C", "C", "C", "C", "C", "C", "C", "C", "C", "C", "C", "C", "C", "C", "C", "C", "C", "C", "C", "Sn", "Sn", "Sn", "Sn", "Sn", "Sn", "Sn", "Sn", "Sn", "Sn", "Sn", "Sn", "Sn", "Sn", "Sn", "Sn", "Sn", "Sn", "Sn", "Sn", "Sn", "Sn", "Sn", "Sn"], "cartesian_positions_angstrom": [[-4.471, 3.918, -12.255], [0.346, 4.75, -12.042], [-6.706, 6.597, -12.155], [-8.192, 9.271, -12.156], [-6.236, 9.542, -9.777], [-0.058, 2.023, -9.776], [-1.19, 5.964, -9.743], [-5.087, 5.61, -9.747], [-2.548, 3.608, -8.194], [0.005, 3.588, -8.179], [-7.591, 7.186, -8.18], [-6.308, 7.979, -8.186], [-3.743, 7.962, -8.192], [-1.266, 4.403, -8.181], [1.283, 4.384, -8.178], [-5.03, 7.172, -8.18], [-5.012, 3.58, -8.099], [-3.795, 4.435, -8.104], [-8.843, 7.998, -8.101], [-10.057, 7.135, -8.098], [-7.559, 6.22, -6.946], [-1.257, 1.786, -6.944], [-2.522, 2.659, -6.946], [-6.288, 5.353, -6.945], [-1.258, 5.326, -6.926], [-6.299, 8.895, -6.924], [-0.003, 2.672, -6.922], [-5.032, 6.244, -6.926], [-3.779, 5.369, -6.912], [-2.51, 6.203, -6.911], [-7.556, 9.761, -6.905], [1.251, 1.802, -6.902], [-3.776, 8.012, -5.67], [-2.518, 3.556, -5.67], [-7.554, 7.119, -5.669], [-6.295, 8.004, -5.664], [-0.003, 3.562, -5.662], [-10.071, 7.12, -5.651], [-1.258, 4.443, -5.662], [-1.26, 0.884, -5.67], [-5.032, 3.563, -5.657], [-5.037, 7.128, -5.662], [-8.815, 8.003, -5.651], [-3.777, 4.449, -5.658], [-6.294, 8.899, -4.407], [-6.294, 5.345, -4.408], [-2.521, 2.666, -4.407], [-0.002, 2.668, -4.405], [-2.518, 6.23, -4.402], [-8.815, 8.904, -4.401], [-1.26, 1.78, -4.41], [-7.552, 9.785, -4.398], [-7.556, 6.227, -4.407], [-5.036, 6.23, -4.406], [-1.262, 5.339, -4.406], [-3.778, 5.342, -4.402], [-7.553, 7.121, -3.147], [-6.294, 8.011, -3.147], [-2.518, 7.121, -3.147], [-3.777, 4.451, -3.147], [-5.036, 7.121, -3.147], [-3.777, 8.011, -3.147], [-2.518, 3.561, -3.147], [-1.259, 4.451, -3.147], [-7.553, 10.682, -3.147], [-8.812, 8.011, -3.147], [0.0, 3.561, -3.147], [-1.259, 0.89, -3.147], [-6.294, 8.902, -1.888], [-7.553, 6.231, -1.888], [-3.777, 5.341, -1.888], [-2.518, 6.231, -1.888], [-6.294, 5.341, -1.888], [-5.036, 6.231, -1.888], [-1.259, 5.341, -1.888], [-2.518, 2.67, -1.888], [-8.812, 8.902, -1.888], [-7.553, 9.792, -1.888], [-1.259, 1.78, -1.888], [0.0, 2.67, -1.888], [-7.553, 7.121, -0.629], [-6.294, 8.011, -0.629], [-2.518, 7.121, -0.629], [-3.777, 4.451, -0.629], [-5.036, 7.121, -0.629], [-3.777, 8.011, -0.629], [-2.518, 3.561, -0.629], [-1.259, 4.451, -0.629], [-7.553, 10.682, -0.629], [-8.812, 8.011, -0.629], [0.0, 3.561, -0.629], [1.259, 4.451, -0.629], [-6.294, 8.902, 0.629], [-7.553, 6.231, 0.629], [-3.777, 5.341, 0.629], [-2.518, 6.231, 0.629], [-6.294, 5.341, 0.629], [-5.036, 6.231, 0.629], [-1.259, 5.341, 0.629], [-2.518, 2.67, 0.629], [-8.812, 8.902, 0.629], [-7.553, 9.792, 0.629], [-1.259, 1.78, 0.629], [0.0, 2.67, 0.629], [-7.553, 7.121, 1.888], [-6.294, 8.011, 1.888], [-2.518, 7.121, 1.888], [-3.777, 4.451, 1.888], [-5.036, 7.121, 1.888], [-3.777, 8.011, 1.888], [-2.518, 3.561, 1.888], [-1.259, 4.451, 1.888], [-7.553, 10.682, 1.888], [-8.812, 8.011, 1.888], [0.0, 3.561, 1.888], [1.259, 4.451, 1.888], [-6.294, 8.902, 3.147], [-7.553, 6.231, 3.147], [-3.777, 5.341, 3.147], [-2.518, 6.231, 3.147], [-6.294, 5.341, 3.147], [-5.036, 6.231, 3.147], [-1.259, 5.341, 3.147], [-2.518, 2.67, 3.147], [-8.812, 8.902, 3.147], [-7.553, 9.792, 3.147], [-1.259, 1.78, 3.147], [0.0, 2.67, 3.147], [-6.288, 8.011, 4.403], [-3.776, 8.01, 4.405], [-2.513, 3.565, 4.402], [0.008, 0.004, 4.402], [-7.548, 7.126, 4.402], [-5.035, 3.562, 4.407], [-1.251, 4.448, 4.401], [-3.776, 4.45, 4.404], [1.265, 4.447, 4.405], [0.006, 3.56, 4.406], [-8.806, 8.014, 4.406], [-5.032, 7.121, 4.406], [-2.51, 2.671, 5.657], [-6.289, 5.345, 5.661], [-6.288, 8.908, 5.656], [-1.254, 1.779, 5.663], [-1.252, 5.343, 5.656], [-7.547, 6.234, 5.658], [-2.512, 6.231, 5.664], [-7.549, 9.794, 5.659], [-3.769, 5.343, 5.665], [0.004, 2.668, 5.666], [-8.806, 8.903, 5.669], [-5.028, 6.232, 5.669], [-7.541, 7.125, 6.916], [-2.508, 3.563, 6.914], [-6.287, 8.016, 6.914], [-1.252, 4.451, 6.915], [-2.512, 7.13, 6.919], [-1.248, 0.884, 6.922], [0.01, 0.005, 6.92], [-3.767, 8.013, 6.921], [-5.028, 7.126, 6.931], [-8.801, 8.014, 6.934], [-3.768, 4.455, 6.929], [0.008, 3.557, 6.929], [-6.287, 8.931, 8.168], [-7.537, 6.206, 8.174], [-1.252, 5.366, 8.169], [-2.503, 2.646, 8.173], [-6.281, 5.34, 8.186], [-2.504, 6.247, 8.181], [-7.544, 9.799, 8.182], [-1.251, 1.769, 8.187], [-5.027, 6.228, 8.207], [-3.76, 5.353, 8.208], [0.005, 2.662, 8.207], [-8.798, 8.911, 8.213], [-7.517, 7.142, 9.363], [-2.481, 3.586, 9.356], [-1.266, 4.443, 9.37], [-6.305, 8.007, 9.373], [-5.051, 7.197, 9.436], [-5.01, 3.612, 9.435], [-8.767, 7.945, 9.447], [1.266, 4.4, 9.439], [-0.02, 3.612, 9.453], [-3.726, 4.4, 9.453], [-3.765, 7.983, 9.441], [0.024, 0.031, 9.443], [-2.523, 5.614, 10.996], [-1.161, 2.401, 11.01], [-7.564, 9.146, 11.039], [-6.164, 5.988, 11.044], [-8.167, 5.984, 13.449], [-4.007, 6.964, 13.323], [0.361, 1.458, 13.392], [-1.811, 4.092, 13.522], [2.063, 2.605, 15.537], [-2.195, 1.606, 15.34], [-4.308, 4.47, 15.178], [-6.223, 7.067, 15.501], [-0.901, 3.328, 17.563], [-2.732, 5.935, 17.318], [-7.15, 5.035, 17.525], [1.002, 0.684, 17.563], [1.281, 3.996, 19.636], [-3.195, 2.948, 19.554], [-4.894, 5.534, 19.474], [-6.871, 8.446, 19.538], [-2.027, 4.881, 21.812], [-3.912, 7.509, 21.445], [-8.105, 6.639, 21.562], [0.241, 2.105, 21.867]]}}, {"contact_face": "(211)", "contact_strains_percent": [4.0, -4.9], "area_angstrom2": 53.8, "formula": "C144Sn28", "electron_barrier_eV": 4.15, "hole_barrier_eV": 1.15, "interface_energy_J_per_m2": 3.81, "k_mesh": [6, 2, 1], "largest_force_eV_per_angstrom": 0.293, "relaxation_settled": true, "thickest_mixed_layer_angstrom": 0.0, "contact_atoms": 28, "contact_atoms_over_3.6_angstrom_from_the_semiconductors": 20, "structure_from_the_learned_potential": {"lattice_angstrom": [[2.518, 3.561, 0.0], [-10.071, 7.121, 0.0], [-4.782, 0.323, 29.997]], "species": ["Sn", "Sn", "Sn", "Sn", "Sn", "Sn", "Sn", "Sn", "C", "C", "C", "C", "C", "C", "C", "C", "C", "C", "C", "C", "C", "C", "C", "C", "C", "C", "C", "C", "C", "C", "C", "C", "C", "C", "C", "C", "C", "C", "C", "C", "C", "C", "C", "C", "C", "C", "C", "C", "C", "C", "C", "C", "C", "C", "C", "C", "C", "C", "C", "C", "C", "C", "C", "C", "C", "C", "C", "C", "C", "C", "C", "C", "C", "C", "C", "C", "C", "C", "C", "C", "C", "C", "C", "C", "C", "C", "C", "C", "C", "C", "C", "C", "C", "C", "C", "C", "C", "C", "C", "C", "C", "C", "C", "C", "C", "C", "C", "C", "C", "C", "C", "C", "C", "C", "C", "C", "C", "C", "C", "C", "C", "C", "C", "C", "C", "C", "C", "C", "C", "C", "C", "C", "C", "C", "C", "C", "C", "C", "C", "C", "C", "C", "C", "C", "C", "C", "C", "C", "C", "C", "C", "C", "Sn", "Sn", "Sn", "Sn", "Sn", "Sn", "Sn", "Sn", "Sn", "Sn", "Sn", "Sn", "Sn", "Sn", "Sn", "Sn", "Sn", "Sn", "Sn", "Sn"], "cartesian_positions_angstrom": [[-6.258, 8.82, -10.943], [-2.254, 2.843, -10.84], [-3.055, 7.683, -10.965], [0.787, 2.206, -10.787], [-8.849, 7.381, -8.512], [0.054, 4.199, -8.529], [-3.802, 3.814, -8.493], [-5.003, 7.749, -8.486], [-3.755, 5.372, -6.929], [-5.026, 6.186, -6.925], [-2.471, 6.172, -6.929], [-6.316, 5.396, -6.936], [-1.281, 1.841, -6.94], [-7.511, 9.74, -6.942], [1.276, 1.817, -6.926], [0.005, 2.633, -6.925], [-2.538, 2.662, -6.862], [-1.225, 5.329, -6.859], [-6.259, 8.904, -6.859], [-7.567, 6.239, -6.864], [-3.776, 8.008, -5.69], [-5.026, 3.568, -5.69], [1.257, 4.444, -5.699], [-10.062, 7.129, -5.69], [-5.028, 7.11, -5.664], [-3.771, 4.46, -5.662], [0.005, 3.552, -5.667], [-2.519, 3.581, -5.655], [-1.249, 4.423, -5.654], [-8.804, 8.019, -5.669], [-7.549, 7.148, -5.657], [-6.281, 7.992, -5.65], [-5.032, 6.223, -4.406], [-1.26, 1.774, -4.419], [-2.509, 6.232, -4.413], [-6.298, 5.337, -4.413], [-7.558, 9.791, -4.41], [-3.771, 5.343, -4.407], [-2.514, 2.674, -4.403], [0.001, 2.663, -4.41], [-7.555, 6.236, -4.403], [-6.292, 8.903, -4.402], [-1.246, 5.338, -4.399], [1.256, 1.778, -4.411], [-7.553, 7.121, -3.147], [-6.294, 8.011, -3.147], [-2.518, 7.121, -3.147], [-3.777, 4.451, -3.147], [-5.036, 7.121, -3.147], [-3.777, 8.011, -3.147], [-2.518, 3.561, -3.147], [-1.259, 4.451, -3.147], [-7.553, 10.682, -3.147], [-8.812, 8.011, -3.147], [0.0, 3.561, -3.147], [-1.259, 0.89, -3.147], [-6.294, 8.902, -1.888], [-7.553, 6.231, -1.888], [-3.777, 5.341, -1.888], [-2.518, 6.231, -1.888], [-6.294, 5.341, -1.888], [-5.036, 6.231, -1.888], [-1.259, 5.341, -1.888], [-2.518, 2.67, -1.888], [-8.812, 8.902, -1.888], [-7.553, 9.792, -1.888], [-1.259, 1.78, -1.888], [0.0, 2.67, -1.888], [-7.553, 7.121, -0.629], [-6.294, 8.011, -0.629], [-2.518, 7.121, -0.629], [-3.777, 4.451, -0.629], [-5.036, 7.121, -0.629], [-3.777, 8.011, -0.629], [-2.518, 3.561, -0.629], [-1.259, 4.451, -0.629], [-7.553, 10.682, -0.629], [-8.812, 8.011, -0.629], [0.0, 3.561, -0.629], [1.259, 4.451, -0.629], [-6.294, 8.902, 0.629], [-7.553, 6.231, 0.629], [-3.777, 5.341, 0.629], [-2.518, 6.231, 0.629], [-6.294, 5.341, 0.629], [-5.036, 6.231, 0.629], [-1.259, 5.341, 0.629], [-2.518, 2.67, 0.629], [-8.812, 8.902, 0.629], [-7.553, 9.792, 0.629], [-1.259, 1.78, 0.629], [0.0, 2.67, 0.629], [-7.553, 7.121, 1.888], [-6.294, 8.011, 1.888], [-2.518, 7.121, 1.888], [-3.777, 4.451, 1.888], [-5.036, 7.121, 1.888], [-3.777, 8.011, 1.888], [-2.518, 3.561, 1.888], [-1.259, 4.451, 1.888], [-7.553, 10.682, 1.888], [-8.812, 8.011, 1.888], [0.0, 3.561, 1.888], [1.259, 4.451, 1.888], [-6.294, 8.902, 3.147], [-7.553, 6.231, 3.147], [-3.777, 5.341, 3.147], [-2.518, 6.231, 3.147], [-6.294, 5.341, 3.147], [-5.036, 6.231, 3.147], [-1.259, 5.341, 3.147], [-2.518, 2.67, 3.147], [-8.812, 8.902, 3.147], [-7.553, 9.792, 3.147], [-1.259, 1.78, 3.147], [0.0, 2.67, 3.147], [-0.004, -0.001, 4.402], [-5.034, 7.127, 4.41], [-5.033, 3.564, 4.405], [-1.258, 4.454, 4.409], [-7.554, 7.122, 4.414], [-6.292, 8.009, 4.408], [-8.818, 8.012, 4.405], [-3.777, 4.458, 4.402], [-0.004, 3.565, 4.412], [1.256, 4.458, 4.411], [-2.517, 3.56, 4.417], [-6.293, 4.461, 4.416], [-7.548, 9.772, 5.662], [-2.514, 6.215, 5.658], [-5.034, 6.24, 5.669], [1.257, 1.798, 5.654], [-3.78, 5.368, 5.656], [-6.296, 8.891, 5.665], [0.004, 2.679, 5.668], [-1.266, 5.331, 5.666], [-7.559, 6.227, 5.697], [-6.289, 5.35, 5.694], [-2.526, 2.663, 5.695], [-1.254, 1.786, 5.691], [-10.046, 7.115, 6.872], [-5.009, 3.567, 6.866], [-8.837, 8.011, 6.866], [-3.804, 4.464, 6.862], [-5.028, 7.153, 6.934], [-6.299, 7.973, 6.924], [-7.585, 7.175, 6.946], [-3.746, 7.958, 6.937], [-2.559, 3.617, 6.936], [0.006, 3.598, 6.929], [1.293, 4.398, 6.934], [-1.269, 4.411, 6.927], [-1.232, 5.97, 8.492], [-0.018, 2.039, 8.49], [-5.083, 5.588, 8.536], [-6.247, 9.534, 8.516], [-5.832, 7.583, 10.78], [-1.987, 2.091, 10.954], [-2.794, 6.951, 10.819], [-8.858, 8.102, 10.952], [-7.241, 5.801, 12.93], [-1.104, 4.118, 12.905], [1.856, 3.255, 12.892], [-4.166, 5.109, 12.937], [-8.505, 7.996, 14.809], [-2.07, 6.413, 14.927], [-1.416, 2.163, 15.191], [-5.339, 7.291, 15.062], [0.853, 3.329, 17.084], [-5.734, 5.029, 17.054], [-2.662, 4.34, 17.064], [-8.792, 6.018, 17.074]]}, "structure_relaxed_in_r2scan": {"lattice_angstrom": [[2.518, 3.561, 0.0], [-10.071, 7.121, 0.0], [-4.078, -0.222, 29.943]], "species": ["Sn", "Sn", "Sn", "Sn", "Sn", "Sn", "Sn", "Sn", "C", "C", "C", "C", "C", "C", "C", "C", "C", "C", "C", "C", "C", "C", "C", "C", "C", "C", "C", "C", "C", "C", "C", "C", "C", "C", "C", "C", "C", "C", "C", "C", "C", "C", "C", "C", "C", "C", "C", "C", "C", "C", "C", "C", "C", "C", "C", "C", "C", "C", "C", "C", "C", "C", "C", "C", "C", "C", "C", "C", "C", "C", "C", "C", "C", "C", "C", "C", "C", "C", "C", "C", "C", "C", "C", "C", "C", "C", "C", "C", "C", "C", "C", "C", "C", "C", "C", "C", "C", "C", "C", "C", "C", "C", "C", "C", "C", "C", "C", "C", "C", "C", "C", "C", "C", "C", "C", "C", "C", "C", "C", "C", "C", "C", "C", "C", "C", "C", "C", "C", "C", "C", "C", "C", "C", "C", "C", "C", "C", "C", "C", "C", "C", "C", "C", "C", "C", "C", "C", "C", "C", "C", "C", "C", "Sn", "Sn", "Sn", "Sn", "Sn", "Sn", "Sn", "Sn", "Sn", "Sn", "Sn", "Sn", "Sn", "Sn", "Sn", "Sn", "Sn", "Sn", "Sn", "Sn"], "cartesian_positions_angstrom": [[-6.263, 8.777, -10.916], [-2.221, 2.941, -10.846], [-3.144, 7.57, -10.977], [0.813, 2.25, -10.872], [-8.896, 7.383, -8.535], [0.054, 4.192, -8.527], [-3.841, 3.827, -8.484], [-4.994, 7.748, -8.474], [-3.773, 5.376, -6.926], [-5.049, 6.182, -6.929], [-2.489, 6.168, -6.935], [-6.336, 5.399, -6.935], [-1.292, 1.844, -6.924], [-7.529, 9.726, -6.932], [1.263, 1.813, -6.912], [-0.007, 2.626, -6.917], [-2.541, 2.652, -6.853], [-1.236, 5.347, -6.848], [-6.273, 8.923, -6.854], [-7.578, 6.229, -6.848], [-3.785, 8.0, -5.695], [-5.038, 3.563, -5.692], [1.252, 4.435, -5.693], [-10.069, 7.128, -5.694], [-5.044, 7.112, -5.672], [-3.78, 4.452, -5.671], [-0.003, 3.55, -5.664], [-2.524, 3.581, -5.653], [-1.259, 4.42, -5.655], [-8.813, 8.01, -5.661], [-7.556, 7.146, -5.655], [-6.296, 7.991, -5.653], [-5.039, 6.225, -4.41], [-1.262, 1.776, -4.414], [-2.52, 6.23, -4.411], [-6.298, 5.334, -4.416], [-7.556, 9.792, -4.413], [-3.782, 5.342, -4.409], [-2.52, 2.665, -4.4], [0.0, 2.659, -4.403], [-7.555, 6.226, -4.397], [-6.295, 8.906, -4.403], [-1.259, 5.344, -4.402], [1.258, 1.785, -4.404], [-7.553, 7.121, -3.147], [-6.294, 8.011, -3.147], [-2.518, 7.121, -3.147], [-3.777, 4.451, -3.147], [-5.036, 7.121, -3.147], [-3.777, 8.011, -3.147], [-2.518, 3.561, -3.147], [-1.259, 4.451, -3.147], [-7.553, 10.682, -3.147], [-8.812, 8.011, -3.147], [0.0, 3.561, -3.147], [-1.259, 0.89, -3.147], [-6.294, 8.902, -1.888], [-7.553, 6.231, -1.888], [-3.777, 5.341, -1.888], [-2.518, 6.231, -1.888], [-6.294, 5.341, -1.888], [-5.036, 6.231, -1.888], [-1.259, 5.341, -1.888], [-2.518, 2.67, -1.888], [-8.812, 8.902, -1.888], [-7.553, 9.792, -1.888], [-1.259, 1.78, -1.888], [0.0, 2.67, -1.888], [-7.553, 7.121, -0.629], [-6.294, 8.011, -0.629], [-2.518, 7.121, -0.629], [-3.777, 4.451, -0.629], [-5.036, 7.121, -0.629], [-3.777, 8.011, -0.629], [-2.518, 3.561, -0.629], [-1.259, 4.451, -0.629], [-7.553, 10.682, -0.629], [-8.812, 8.011, -0.629], [0.0, 3.561, -0.629], [1.259, 4.451, -0.629], [-6.294, 8.902, 0.629], [-7.553, 6.231, 0.629], [-3.777, 5.341, 0.629], [-2.518, 6.231, 0.629], [-6.294, 5.341, 0.629], [-5.036, 6.231, 0.629], [-1.259, 5.341, 0.629], [-2.518, 2.67, 0.629], [-8.812, 8.902, 0.629], [-7.553, 9.792, 0.629], [-1.259, 1.78, 0.629], [0.0, 2.67, 0.629], [-7.553, 7.121, 1.888], [-6.294, 8.011, 1.888], [-2.518, 7.121, 1.888], [-3.777, 4.451, 1.888], [-5.036, 7.121, 1.888], [-3.777, 8.011, 1.888], [-2.518, 3.561, 1.888], [-1.259, 4.451, 1.888], [-7.553, 10.682, 1.888], [-8.812, 8.011, 1.888], [0.0, 3.561, 1.888], [1.259, 4.451, 1.888], [-6.294, 8.902, 3.147], [-7.553, 6.231, 3.147], [-3.777, 5.341, 3.147], [-2.518, 6.231, 3.147], [-6.294, 5.341, 3.147], [-5.036, 6.231, 3.147], [-1.259, 5.341, 3.147], [-2.518, 2.67, 3.147], [-8.812, 8.902, 3.147], [-7.553, 9.792, 3.147], [-1.259, 1.78, 3.147], [0.0, 2.67, 3.147], [0.002, 0.008, 4.398], [-5.039, 7.13, 4.406], [-5.037, 3.569, 4.4], [-1.26, 4.453, 4.41], [-7.55, 7.123, 4.408], [-6.293, 8.006, 4.4], [-8.81, 8.009, 4.4], [-3.778, 4.453, 4.403], [-0.001, 3.572, 4.411], [1.262, 4.456, 4.411], [-2.517, 3.563, 4.41], [-6.297, 4.454, 4.41], [-7.551, 9.764, 5.65], [-2.516, 6.209, 5.654], [-5.038, 6.235, 5.667], [1.252, 1.806, 5.647], [-3.782, 5.37, 5.658], [-6.296, 8.895, 5.658], [-0.001, 2.681, 5.672], [-1.262, 5.337, 5.673], [-7.56, 6.223, 5.686], [-6.295, 5.354, 5.685], [-2.522, 2.666, 5.691], [-1.256, 1.791, 5.685], [-10.049, 7.126, 6.844], [-5.02, 3.59, 6.843], [-8.836, 7.998, 6.847], [-3.805, 4.451, 6.852], [-5.03, 7.162, 6.918], [-6.301, 7.972, 6.909], [-7.584, 7.188, 6.924], [-3.75, 7.952, 6.918], [-2.556, 3.627, 6.933], [0.007, 3.615, 6.925], [1.294, 4.399, 6.929], [-1.272, 4.417, 6.928], [-1.183, 5.975, 8.489], [-0.04, 2.049, 8.462], [-5.092, 5.594, 8.536], [-6.244, 9.527, 8.51], [-5.919, 7.613, 10.902], [-2.044, 1.99, 10.929], [-2.942, 6.947, 10.757], [-8.907, 8.097, 10.886], [-7.27, 5.812, 13.063], [-1.174, 4.067, 12.846], [1.972, 3.153, 12.878], [-4.13, 4.985, 12.861], [-8.454, 8.019, 14.888], [-2.129, 6.431, 15.012], [-1.422, 1.902, 14.923], [-5.207, 7.146, 15.072], [0.558, 3.328, 16.936], [-5.824, 5.062, 17.232], [-2.563, 4.139, 16.966], [-9.041, 5.922, 17.054]]}}], "run_times": ["structure search with the learned potential PET-MAD, 5 runs (172 to 212 atoms): 1,103 to 1,369 s each on 16 vCPUs (AMD EPYC).", "r²SCAN relaxation in our DFT code, 4 runs (172 to 212 atoms): 201 to 468 s each on 16 vCPUs (AMD EPYC).", "r²SCAN single point in our DFT code (176 atoms): 158 s on 16 vCPUs (AMD EPYC).", "r²SCAN single point in our DFT code, 3 runs (172 to 212 atoms): 79 to 100 s each on 16 vCPUs (AMD EPYC)."]}